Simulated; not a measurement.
{"material": "amorphous Al₅₂Si₃₀Y₁₈ oxynitride with 13% N", "nominal_atomic_percent": {"Al": 20.4, "N": 7.9, "O": 52.87, "Si": 11.77, "Y": 7.06}, "how_its_cells_were_made": "The learned potential PET-MAD-S 1.6 cooled 6 melts of about 102 atoms (starting temperature 3500 to 4300 K) at 76 to 95 K/ps, with its pressure corrected to DFT's, to 45% of their starting temperature, and then to 300 K in a few ps. VASP, in r²SCAN+rVV10 without spin, then relaxed each glass's atoms and volume at 0 K. Springs kept the hot anions from pairing. So fast a quench leaves more disorder than a real glass has, and the composition may really crystallise or unmix.", "cells": 6, "density": {"method": "The volume that VASP's r²SCAN+rVV10 gave after the learned potential's quench.", "known_error": "It was 4% from the measured density (root mean square) in 45 oxide glasses and dense films.", "g_per_cm3": 3.37}, "thermal_conductivity": {"method": "Calculated by the harmonic theory of Allen and Feldman, in r²SCAN+rVV10 without spin, by our plane-wave PAW DFT code. That relaxed each cell's atoms again at its volume, to 0.003 eV/Å, and found its force constants by perturbation theory, at 500 eV and Γ. They were interpolated to 4×4×4 wavevectors, with the long-ranged forces of the Born charges. A mode's diffusivity sums its couplings to the others by the heat flux, and we gave that sum's delta function a Gaussian's standard deviation of 1.4 meV, which is four spacings of the lower half of the modes. The modes have Bose–Einstein statistics, and the structure is frozen at every temperature. Anharmonicity, the long free paths of sound waves, any electrons' heat and a film's interfaces are left out.", "known_error": "It usually reads low, and it failed its check on films. For about 55 bulk oxide glasses at room temperature, it gave a median 0.8 of the measured value, and 0.65 to 1.1 for eight in ten. About a quarter of those were measured as diffusivities, which we multiplied by our own heat capacities. For 19 oxide and nitride films the median was 0.8 too, but that range was 0.5 to 1.6, and it predicted the changes between one laboratory's films no better than assuming none. In–Zn and In–Ga–Zn oxides read 0.45 to 0.75, and no oxide of Hf or Zr could be checked. Other temperatures are nearly unchecked, and the cold values can be much lower still, as Si₃N₄'s was at 100 K.", "numerical_tests": "In tests on three to fourteen oxide cells each, other k-points, a higher cutoff or HSE06 moved the value at 300 K by under 2%. Twice the atoms moved Al₂O₃'s by 2%, and SiO₂'s by −1 ± 8%. VASP's force constants, with our own sum, agreed within 3% in two cells.", "cautions": ["Some of these results are doubtful; see the notes after them."], "at_300_k_w_per_m_k": 1.03, "its_standard_error_over_the_cells": 0.007, "by_cell_at_300_k_w_per_m_k": {"1": 1.04, "2": 1.03, "3": 1.05, "4": 1.0, "5": 1.04, "6": 1.02}, "thermal_diffusivity_at_300_k_mm2_per_s": 0.468, "by_temperature_w_per_m_k": {"100 K": 0.455, "150 K": 0.671, "200 K": 0.83, "250 K": 0.946, "300 K": 1.03, "400 K": 1.14, "500 K": 1.21, "600 K": 1.25}, "notes_on_the_results": {"cautions": ["In cell 1, some interpolated modes away from Γ are imaginary, and are left out."]}}, "minimum_thermal_conductivity": {"method": "Cahill and Pohl's formula, for comparison, with the speeds of sound from Voigt's averages of VASP's r²SCAN+rVV10 elastic constants. For those a learned potential proposed how the ions follow a strain.", "known_error": "For about 75 oxides and nitrides, the value at 300 K was a median 1.0 times the measured one, and 0.7 to 1.6 for eight in ten. Such cells' Young's moduli average about a fifth under the measured ones, so the speeds are probably a tenth low.", "longitudinal_and_transverse_speeds_km_per_s": [6.55, 3.64], "at_300_k_w_per_m_k": 1.2, "at_high_temperature_w_per_m_k": 1.5}, "thermodynamics": {"method": "Our harmonic sums over the same r²SCAN+rVV10 modes of our DFT code, at constant volume.", "known_error": "They weren't checked against measurements. They leave out anharmonicity, expansion, the glass transition and the configurational entropy.", "heat_capacity_j_per_g_k": {"100 K": 0.218, "150 K": 0.358, "200 K": 0.478, "250 K": 0.576, "300 K": 0.655, "400 K": 0.766, "500 K": 0.837, "600 K": 0.882}, "vibrational_entropy_at_300_k_j_per_k_and_mole_of_atoms": 14.6, "zero_point_energy_mev_per_atom": 91.0}, "vibrations": {"method": "Our sums over the same harmonic r²SCAN+rVV10 modes and Allen–Feldman diffusivities of our DFT code, with the cells pooled. A participation ratio is 1 where all atoms share a mode's energy equally.", "known_error": "They weren't checked against measurements. In four cells of various glasses, VASP's wavenumbers agreed within about 5 cm⁻¹ (root mean square). So small a cell describes the lowest band poorly, and overstates a localised mode's participation ratio.", "columns": ["per cent of the modes", "their mean diffusivity in mm²/s", "per cent of the conductivity at 300 K", "their mean participation ratio at Γ", "per cent of the infrared intensity at Γ, by the Born charges of every cell"], "by_wavenumber_per_cm": {"0 to 100": [4.2, 0.954, 13.1, 0.22, 0.7], "100 to 200": [12.8, 0.609, 24.7, 0.35, 2.7], "200 to 300": [14.3, 0.514, 21.6, 0.47, 4.5], "300 to 400": [13.8, 0.453, 16.4, 0.48, 7.8], "400 to 500": [11.9, 0.383, 10.4, 0.44, 10.6], "500 to 600": [9.7, 0.316, 5.8, 0.36, 10.3], "600 to 700": [8.5, 0.284, 3.8, 0.32, 12.1], "700 to 800": [7.1, 0.197, 1.7, 0.22, 13.8], "800 to 900": [6.3, 0.169, 1.0, 0.14, 14.6], "900 to 1000": [6.0, 0.181, 0.8, 0.13, 11.7], "1000 to 1100": [3.9, 0.195, 0.4, 0.1, 7.9], "1100 to 1200": [1.2, 0.098, 0.1, 0.04, 2.7], "1200 to 1300": [0.2, 0.04, 0.0, 0.02, 0.5]}}, "dielectric_response": {"method": "Perturbation theory in r²SCAN+rVV10 by our DFT code, on a shifted 2×2×2 mesh, with the ions' part from the harmonic modes at Γ. One soft mode can dominate that part in a cell, so these are medians over every cell.", "known_error": "These weren't themselves checked against measurements. In 356 oxide cells both constants were a median 2% above those of a method in VASP, whose static constant erred by about 25% against measured oxides. That one was 1.6 to 1.8 times too high for five of nine films with much La or Zr, and only 0.4 to 0.6 of the four highest measured constants, those of Nb₂O₅, SrTa₂O₆, LaLuO₃ and a bismuth borate.", "electronic_dielectric_constant": 3.02, "static_dielectric_constant": 10.0, "mean_born_charges_e": {"Al": 2.73, "N": -2.2, "O": -1.9, "Si": 3.14, "Y": 3.63}}, "run_times": ["r²SCAN+rVV10 relaxation, perturbation theory with a field and Allen–Feldman sums in our DFT code, 6 runs (102 atoms): 402 to 529 s each on 16 vCPUs (AMD EPYC, Intel Xeon)."]}